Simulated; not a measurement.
{"material": "amorphous SiO₂/largely crystalline HfO₂ with an oxide layer of 75% V and 25% Ge", "family": "dipole layers between amorphous silica and largely crystalline hafnia", "design": {"dopant": "Ge", "codopant": "V", "share": 75}, "added_cations_1e14_per_cm2": {"Ge": 1.81, "V": 5.44}, "method": "Learned potentials made this structure. NEP89 quenched the two films, and PET-MAD relaxed them, and then, with every mass set to 25 u, melted the middle of the stack at 5000 K, held it at 3200 K for 4.5 ps, cooled it to 1400 K in 9 ps and then to 100 K, and relaxed it. r²SCAN at 500 eV (PAW, Γ point, dipole correction) then relaxed it for up to 12 steps, towards 0.12 eV/Å. Atoms tagged 0 stayed where the potentials put them, and those tagged 2 moved as one body. The undoped stacks' and crystalline oxides' values were calculated beforehand in the DFT code, with the same PAW files. A threshold shift is the vacuum step of a blank, which is the same stack with a layer of HfO₂, less this stack's.", "check_against_measurements": "This method missed its check: for six elements, differences between mean shifts were 0.32 V off, where 0.25 was allowed and predicting no change gives 0.44. That supports a large change's direction, and not its size. The other quantities are unchecked. No measured shift was compared for Ge. No measured shift was compared for V.", "limits": "There is no silicon channel, gate metal or fixed charge, and the layer was put at the interface by hand. The potentials have no explicit long-range electrostatics. PET-MAD's energies favour large dipoles more than r²SCAN's do, so it probably exaggerates differences between layers. The slab's free faces can set its gap. The melt's height is fixed by an assumed volume for each oxide, which the added thickness mostly repeats.", "note": "This is one small glass. Its step scatters from glass to glass by 0.6 to 1.2 V, depending on the layer, so only the mean of many is a prediction. A state's shares are as the DFT code divides it among the atoms, and another division would give other shares.", "zero_of_the_shifts": "The blank only adds HfO₂ to HfO₂, which should shift nothing, yet its vacuum step lies 0.26 ± 0.05 V from that of the stack with no layer, for an unknown cause. So the zero of these shifts is unsure by about that much, and those from the blank were mostly more negative than the measured ones.", "threshold_shift_of_all_cells_V": {"mean": -0.283, "standard_error": 0.065, "cells": 126, "mean_from_the_stack_with_no_layer": -0.012}, "r2SCAN": {"vacuum_step_hafnia_less_silica_eV": -2.079, "slab_gap_eV": 2.05, "highest_filled_state_shares": {"O": 0.96, "Si": 0.04, "Hf": 0.0, "Ge": 0.0, "V": 0.0}, "lowest_empty_state_shares": {"O": 0.22, "Si": 0.0, "Hf": 0.04, "Ge": 0.0, "V": 0.75}, "threshold_shift_V": 1.063, "largest_force_left_eV_per_angstrom": 0.057, "dopants": {"Ge": {"effective_coordination_number": 4.39, "oxygen_bond_angstrom": 1.793, "share_of_its_oxygens_on_Si": 0.44, "share_of_its_oxygens_on_Hf": 0.11}, "V": {"effective_coordination_number": 3.89, "oxygen_bond_angstrom": 1.722, "share_of_its_oxygens_on_Si": 0.16, "share_of_its_oxygens_on_Hf": 0.6}}, "Si_O_Si_bridges": 44, "oxygens_on_one_Si": 9, "O_O_bonds": 0}, "structure_from_the_learned_potentials": {"cell_angstrom": [10.5, 10.5, 30.0], "elements": "O Si O O O Si Si Si Si O O Si O O O O Si O O O O O O Si O Si O O O O O Si O O O O Si O O Si O O Si O Si Si O O O Si Si Si Si O Si Si O Si O O O Si Si O O O O O O O O O O Hf O O O Hf Hf Hf O O O Hf O O O O Hf Hf Hf Hf O Hf Hf O O O O O Hf Hf O O O Hf Hf Hf O O O O O O O Hf O O O O O O O Hf O O Hf Hf Hf O O Hf O O O O Hf O O O O O O Hf Ge V O O O O O O V O O O V Ge O O O O O V O V O O O O V", "tags": "100111011111110000011000110101110111101010111000010100011101000001110001222211122121211111112122112221212221222211121112211212122111221122112212111111111111111111111111111", "positions_angstrom": [[4.177, 9.435, 11.998], [4.524, 10.298, 5.973], [1.972, 4.996, 6.519], [3.218, 0.083, 9.835], [2.341, 6.23, 10.646], [5.735, 1.92, 14.746], [3.104, 3.962, 7.09], [2.122, 6.407, 12.268], [5.642, 8.995, 11.4], [0.941, 8.683, 10.238], [8.553, 6.795, 12.91], [0.709, 8.992, 11.814], [3.398, 1.464, 12.095], [7.115, 3.413, 10.881], [4.598, 0.019, 7.611], [3.506, 0.895, 5.31], [0.924, 6.164, 6.985], [7.426, 4.479, 6.366], [9.435, 8.549, 8.683], [1.263, 5.135, 12.802], [6.739, 10.096, 11.948], [1.912, 10.171, 6.915], [0.801, 6.593, 8.554], [9.848, 1.529, 6.318], [1.309, 7.737, 12.665], [8.361, 6.936, 11.301], [3.828, 8.836, 5.749], [8.674, 1.13, 12.155], [4.62, 3.964, 6.422], [0.52, 2.61, 12.414], [4.69, 5.281, 10.698], [10.494, 7.617, 9.477], [3.237, 8.404, 8.268], [6.273, 2.497, 13.326], [6.092, 5.019, 12.839], [3.633, 6.265, 12.902], [3.128, 0.028, 11.441], [7.57, 10.186, 7.567], [8.501, 3.671, 13.097], [2.565, 8.672, 6.793], [7.867, 8.39, 10.817], [9.697, 3.078, 6.724], [6.941, 3.687, 12.488], [5.761, 7.47, 11.966], [5.052, 6.03, 12.11], [2.15, 1.126, 6.193], [9.974, 0.565, 7.631], [9.91, 5.659, 6.601], [6.497, 2.114, 6.954], [3.203, 4.921, 10.137], [7.138, 0.727, 6.383], [8.303, 9.942, 11.363], [8.919, 4.444, 7.072], [8.658, 4.427, 8.691], [4.135, 9.626, 8.896], [7.308, 4.488, 9.65], [5.376, 9.065, 9.773], [1.8, 3.643, 12.468], [6.092, 4.233, 8.569], [2.681, 3.212, 13.78], [2.488, 2.455, 7.089], [8.942, 10.105, 8.449], [6.124, 3.7, 7.025], [1.508, 7.546, 6.311], [8.492, 1.073, 5.538], [7.414, 5.87, 10.5], [8.657, 0.17, 9.932], [9.826, 6.706, 10.633], [3.309, 4.565, 8.555], [6.03, 0.002, 5.437], [0.724, 1.404, 5.46], [2.53, 3.704, 11.005], [3.565, 2.713, 22.872], [5.315, 3.83, 23.153], [0.068, 5.24, 22.671], [5.308, 5.201, 24.622], [2.014, 0.754, 14.956], [7.126, 0.123, 20.581], [6.997, 5.465, 20.518], [7.068, 1.247, 24.263], [7.066, 10.49, 22.681], [8.828, 1.307, 21.006], [1.814, 10.451, 24.635], [3.365, 5.645, 20.441], [7.062, 7.964, 22.864], [2.19, 5.243, 16.248], [8.854, 6.568, 20.348], [7.115, 6.6, 15.17], [3.857, 4.153, 16.86], [3.617, 0.14, 20.629], [0.086, 5.5, 20.556], [1.672, 2.986, 19.147], [3.553, 5.241, 22.671], [8.921, 2.727, 19.601], [8.818, 3.829, 23.156], [8.812, 5.204, 24.623], [2.471, 1.646, 20.294], [3.125, 4.44, 18.838], [8.82, 10.451, 24.633], [5.315, 10.452, 24.636], [5.312, 9.082, 23.163], [1.915, 8.328, 18.697], [3.562, 10.489, 22.679], [1.638, 6.77, 20.498], [0.067, 2.714, 22.874], [3.558, 6.492, 24.257], [1.816, 3.831, 23.16], [10.476, 10.474, 20.532], [0.067, 10.492, 22.675], [0.061, 7.966, 22.867], [5.319, 2.394, 24.682], [1.808, 7.644, 24.686], [8.818, 4.106, 21.093], [6.96, 1.122, 15.486], [5.228, 6.575, 20.781], [3.566, 1.244, 24.263], [5.356, 1.363, 20.593], [3.547, 6.998, 18.899], [10.425, 4.108, 19.068], [1.818, 2.394, 24.69], [5.313, 7.642, 24.685], [1.631, 10.207, 17.718], [7.045, 9.277, 19.08], [7.06, 6.494, 24.252], [8.488, 9.082, 14.713], [7.058, 5.24, 22.667], [5.245, 8.075, 19.301], [8.813, 9.082, 23.159], [0.067, 1.243, 24.263], [3.693, 9.433, 19.07], [1.989, 7.897, 16.614], [8.635, 8.039, 18.941], [7.069, 2.715, 22.869], [8.808, 7.644, 24.684], [8.959, 0.054, 16.943], [1.756, 4.181, 20.995], [1.811, 9.082, 23.16], [3.561, 7.965, 22.873], [1.81, 9.545, 20.955], [5.387, 3.992, 20.854], [1.812, 5.202, 24.633], [8.816, 2.394, 24.69], [8.779, 9.313, 21.012], [0.061, 6.496, 24.256], [3.135, 1.501, 13.833], [6.561, 6.765, 16.862], [4.648, 0.811, 14.335], [9.559, 1.396, 14.631], [5.422, 5.421, 16.968], [5.581, 8.068, 17.099], [2.351, 2.526, 17.26], [4.892, 2.792, 18.247], [9.459, 2.204, 13.088], [10.442, 8.953, 19.151], [4.014, 0.433, 16.879], [7.221, 3.985, 19.131], [8.458, 0.182, 15.45], [8.649, 7.287, 14.612], [10.205, 6.71, 15.268], [7.255, 1.589, 19.071], [9.69, 9.4, 12.16], [1.662, 10.251, 12.082], [6.799, 6.684, 18.865], [1.04, 6.53, 16.475], [5.372, 9.327, 21.042], [2.484, 0.77, 16.707], [0.062, 1.554, 19.207], [4.941, 3.058, 15.582], [0.499, 6.569, 18.099], [8.327, 7.426, 17.126], [5.865, 2.749, 19.525]]}, "structure_after_r2SCAN": {"cell_angstrom": [10.5, 10.5, 30.0], "elements": "O Si O O O Si Si Si Si O O Si O O O O Si O O O O O O Si O Si O O O O O Si O O O O Si O O Si O O Si O Si Si O O O Si Si Si Si O Si Si O Si O O O Si Si O O O O O O O O O O Hf O O O Hf Hf Hf O O O Hf O O O O Hf Hf Hf Hf O Hf Hf O O O O O Hf Hf O O O Hf Hf Hf O O O O O O O Hf O O O O O O O Hf O O Hf Hf Hf O O Hf O O O O Hf O O O O O O Hf Ge V O O O O O O V O O O V Ge O O O O O V O V O O O O V", "tags": "100111011111110000011000110101110111101010111000010100011101000001110001222211122121211111112122112221212221222211121112211212122111221122112212111111111111111111111111111", "positions_angstrom": [[4.172, 9.513, 11.984], [4.524, 10.298, 5.973], [1.972, 4.996, 6.519], [3.209, 0.105, 9.793], [2.367, 6.301, 10.634], [5.655, 2.021, 14.674], [3.104, 3.962, 7.09], [2.137, 6.485, 12.25], [5.627, 9.033, 11.393], [0.944, 8.693, 10.222], [8.435, 6.872, 12.891], [0.721, 9.053, 11.784], [3.416, 1.548, 11.995], [7.149, 3.439, 10.868], [4.598, 0.019, 7.611], [3.506, 0.895, 5.31], [0.924, 6.164, 6.985], [7.426, 4.479, 6.366], [9.435, 8.549, 8.683], [1.225, 5.245, 12.78], [6.75, 10.118, 11.927], [1.912, 10.171, 6.915], [0.801, 6.593, 8.554], [9.848, 1.529, 6.318], [1.366, 7.836, 12.655], [8.332, 6.961, 11.28], [3.828, 8.836, 5.749], [8.705, 1.176, 12.2], [4.62, 3.964, 6.422], [0.5, 2.689, 12.483], [4.671, 5.28, 10.704], [10.493, 7.619, 9.478], [3.237, 8.404, 8.268], [6.255, 2.484, 13.24], [6.078, 5.033, 12.82], [3.632, 6.293, 12.909], [3.125, 0.09, 11.392], [7.57, 10.186, 7.567], [8.463, 3.706, 13.138], [2.565, 8.672, 6.793], [7.856, 8.411, 10.771], [9.697, 3.078, 6.724], [6.926, 3.708, 12.458], [5.725, 7.501, 11.926], [5.041, 6.056, 12.098], [2.15, 1.126, 6.193], [9.974, 0.565, 7.631], [9.91, 5.659, 6.601], [6.497, 2.114, 6.954], [3.185, 4.962, 10.122], [7.138, 0.727, 6.383], [8.302, 9.934, 11.333], [8.919, 4.444, 7.072], [8.658, 4.427, 8.691], [4.135, 9.626, 8.896], [7.31, 4.508, 9.63], [5.379, 9.089, 9.77], [1.748, 3.756, 12.453], [6.092, 4.233, 8.569], [2.702, 3.33, 13.726], [2.488, 2.455, 7.089], [8.942, 10.105, 8.449], [6.124, 3.7, 7.025], [1.508, 7.546, 6.311], [8.492, 1.073, 5.538], [7.393, 5.901, 10.462], [8.667, 0.196, 9.93], [9.816, 6.727, 10.648], [3.309, 4.565, 8.555], [6.03, 0.002, 5.437], [0.724, 1.404, 5.46], [2.449, 3.776, 10.983], [3.265, 3.139, 22.448], [5.015, 4.256, 22.73], [-0.232, 5.666, 22.248], [5.008, 5.627, 24.198], [1.863, 0.871, 14.7], [6.834, 0.493, 20.157], [6.766, 5.876, 20.072], [6.768, 1.673, 23.839], [6.766, 10.916, 22.257], [8.521, 1.709, 20.611], [1.514, 10.877, 24.211], [3.12, 5.966, 20.013], [6.762, 8.39, 22.44], [1.95, 5.54, 15.839], [8.56, 6.99, 19.822], [6.632, 6.965, 14.776], [3.532, 4.344, 16.423], [3.321, 0.519, 20.213], [-0.203, 5.935, 20.082], [1.347, 3.368, 18.752], [3.253, 5.667, 22.248], [8.606, 3.107, 19.211], [8.519, 4.255, 22.732], [8.512, 5.63, 24.199], [2.208, 2.032, 19.851], [2.811, 4.778, 18.388], [8.52, 10.877, 24.209], [5.016, 10.878, 24.212], [5.013, 9.508, 22.739], [1.63, 8.623, 18.397], [3.262, 10.915, 22.255], [1.405, 7.148, 20.142], [-0.232, 3.14, 22.45], [3.259, 6.918, 23.833], [1.516, 4.257, 22.736], [10.172, 10.83, 20.111], [-0.233, 10.918, 22.251], [-0.239, 8.392, 22.443], [5.019, 2.82, 24.259], [1.508, 8.07, 24.263], [8.52, 4.543, 20.67], [6.848, 1.243, 15.504], [5.004, 6.958, 20.353], [3.266, 1.67, 23.839], [5.068, 1.756, 20.245], [3.286, 7.307, 18.51], [10.105, 4.475, 18.662], [1.518, 2.82, 24.266], [5.013, 8.068, 24.261], [1.28, 10.528, 17.488], [6.741, 9.615, 18.664], [6.76, 6.92, 23.828], [8.23, 9.331, 14.457], [6.758, 5.666, 22.244], [4.955, 8.436, 18.893], [8.513, 9.508, 22.735], [-0.233, 1.669, 23.839], [3.389, 9.734, 18.718], [1.738, 8.241, 16.311], [8.342, 8.45, 18.319], [6.769, 3.141, 22.445], [8.509, 8.07, 24.26], [8.704, -0.219, 16.89], [1.451, 4.571, 20.564], [1.511, 9.508, 22.736], [3.261, 8.391, 22.449], [1.513, 9.947, 20.56], [5.041, 4.401, 20.435], [1.512, 5.628, 24.21], [8.516, 2.82, 24.266], [8.466, 9.728, 20.605], [-0.239, 6.922, 23.833], [3.112, 1.596, 13.711], [6.086, 7.043, 16.445], [4.576, 0.887, 14.307], [9.472, 1.473, 14.734], [4.981, 5.726, 16.576], [5.193, 8.406, 16.684], [1.964, 2.842, 16.851], [4.527, 3.111, 17.937], [9.441, 2.26, 13.142], [10.157, 9.188, 18.862], [3.686, 0.825, 16.759], [6.898, 4.358, 18.733], [8.299, 0.269, 15.392], [8.352, 7.494, 14.578], [10.025, 6.97, 15.021], [6.944, 1.958, 18.67], [9.693, 9.43, 12.132], [1.652, 10.338, 12.01], [6.53, 7.043, 18.345], [0.849, 6.83, 16.163], [5.087, 9.728, 20.624], [2.15, 1.053, 16.462], [-0.256, 1.919, 18.81], [4.886, 3.233, 15.396], [0.277, 6.841, 17.796], [8.052, 7.592, 16.534], [5.545, 3.122, 19.174]]}, "run_times": ["melt and quench of 2 cells with the learned potential PET-MAD, 64 runs (171 atoms): 2,425 to 5,981 s each on 4 vCPUs (AMD EPYC, Intel Xeon).", "r²SCAN relaxation, 128 runs (171 atoms): 120 to 1,253 s each on 16 vCPUs (AMD EPYC, Intel Xeon).", "HSE06 single point, 4 runs (171 atoms): 640 to 1,909 s each on 16 vCPUs (AMD EPYC, Intel Xeon)."]}